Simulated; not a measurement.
{"property": "capture of carriers at a defect's level", "host": "rock-salt MgO", "formula": "MgO", "space_group": "Fm-3m", "defect": "Cu on a site of Mg", "symbol": "Cu_Mg", "level": "(+1/0)", "series": ["Capture at the levels of Cu_Mg in rock-salt MgO", "Capture at the (+1/0) level of Cu_Mg in rock-salt MgO, alone and with a neighbouring defect", "Capture at the (+1/0) level of defects on a site of Mg in rock-salt MgO", "Capture at the (+1/0) level of Cu on a cation's site, in several hosts"], "method": "Every value is calculated by DFT, and not measured, in our plane-wave PAW DFT code. Each is under its method's name: the screened hybrid HSE06; DD-r²SCAN, which is r²SCAN with a share of 1/ε∞ = 0.333 of unscreened exact exchange; the middle-range hybrid HISS; or plain r²SCAN, whose gap is too narrow. The cell has 160 sites, on r²SCAN's lattice, with one mean-value k-point and smooth cutoffs centred on 510 eV (HSE06 and HISS) and 540 eV (DD-r²SCAN and r²SCAN). Each charge's start came from a search of many sites, shapes and spins in r²SCAN and HSE06. HSE06 relaxed those starts. To find two states that a downhill path joins, one charge's structure is then given the other charge and relaxed. Each method relaxed both states at those spins, and followed each along the line through the minima, with closed shells kept unpolarised. Lower electronic states were searched for at both minima's structures, and not at the other points. The points take a looser SCF tolerance than the default, which moved a test's energy by under 0.2 meV. Where the carrier leaves its orbital on the defect, the difference of the two curves is extended as a straight line. Levels have Kumagai and Oba's correction (Phys. Rev. B 89, 195205), and count from that method's own band edges. The ions beyond the cell are added, as a second vibration that a point charge displaces, to the relaxation energies, Huang–Rhys factors, light, barriers and cross-sections. Cross-sections follow Alkauskas, Yan and Van de Walle (Phys. Rev. B 90, 075202), on each method's anharmonic curves. All take HSE06's electron–phonon coupling with the bands within 26 meV of the edge, uncorrected for the cell's charge, and a point charge's Sommerfeld factor at HSE06's harmonic mean mass. That analysis is by our own code. There is no spin–orbit coupling, dispersion term, vibrational entropy or narrowing of the gap by vibrations.", "lab_check": {"result": "This kind missed most of the marks that were set before it was compared with measurements. Only its levels passed. The figures are HSE06's, mostly for Si, Ge and GaN, and no gate oxide or silicon nitride was checked.", "levels": "Passed in HSE06 and DD-r²SCAN, and missed in the other two. 55 of 57 were found, and missed by 0.13 eV on average (10% of the gap), and by up to 0.67. DD-r²SCAN's missed by 0.13, HISS's by 0.18 and r²SCAN's by 0.28. Differences within a host missed by 0.14 eV, which is 90% of their mean size, though those over 0.2 eV had the right sign in 93% of pairs. The only three in oxides (Ga₂O₃ and ZnO) were all about 0.4 eV too shallow (34 to 71% of their depth). HSE06's gaps of GaN and AlN are 8% too narrow, and the other hybrids' 5 to 16% too wide. Oxides' gaps may be further off.", "relaxation_energies": "Missed. 20 were too large by 0.17 eV on average (53% of the measured mean), as an offset and not a factor, and the other hybrids' were larger still. In GaN about 0.07 eV of that comes from how the measured ones are defined. Changes within a host were good to 28%, and those over 0.1 eV had the right sign in 96% of pairs. Ten phonon energies were 37% too low, largely as they leave out the ions beyond the cell.", "light": "Missed. All 16 energies were too low, by 0.45 eV on average (17%; DD-r²SCAN's missed by 12% and HISS's by 11%) and by up to 1.3 in ZnO, though changes over 0.2 eV within a host all had the right sign. Ten widths in GaN were within 11% on average, but their order was unreliable.", "cross_sections": "Missed badly. 30 of 44 got a value. The 16 that release under three times their relaxation energy were off by a median factor of 10, and by up to 10⁵. The other 14 were off by a median factor of about 6,000, and by up to 10¹⁰ or more, nearly all too low, as were all 7 at attractive centres.", "barriers": "Missed. The cross-sections' own had a value for only 11, which missed by 0.02 eV on average, or as much as their size. Of the 16 classical barriers on the curves, 8 were under 0.1 eV, and the rest were 0.12 to 2.3 eV. So a high barrier or a small cross-section here doesn't show that the real capture is slow."}, "known_error": "A random sample, of 69 levels of 25 defects, was repeated in HSE06 in a cell about twice as large, at one k-point. In gaps over 2 eV the levels moved by 0.3% of the gap on average, the relaxation energies by 1.5% of their mean and the barriers by 5% of theirs. In narrower gaps those were 1.3%, 7% and 27%, the last mostly in a few cases. Cross-sections typically moved under twofold, but at worst by over 10⁵ (in Ge). By the later, fuller set of those repeats, about one in nine distances between the minima, and one in seven Huang–Rhys factors, moved by 10% or more. Searching 26 crossings in all coordinates changed their barriers by about 20% of their mean, and lowered 5 by over 0.1 eV. In a small cell, VASP's HSE06 repeated 172 sums of the two relaxation energies to 0.3% of their mean in the wider gaps, and to 0.5% in the narrower. In one more it ended in another electronic state, and was 55% higher. A barrier that rests on an extended curve is rough. Searching 47 defects again, with three times the random moves, found a state that was over 0.1 eV lower at 5 of their 154 stable charges (3%), all in oxides.", "definitions": "Q is the mass-weighted distance along the straight line from the higher charge's minimum (x = 0) to the lower's (x = 1). A charge's relaxation energy is its energy at the other's structure above its own minimum. Its phonon energy is from the cell's curvature along Q about that minimum, and its Huang–Rhys factor counts the phonons in its relaxation. A barrier on the curves is the least classical energy at which the two states meet, with the carrier at its band's edge. Tunnelling or a crossing off the line can make a real activation energy far lower, and a repulsive centre's field adds to it. Marcus's is (released − λ)²/4λ, for the mean relaxation energy λ, where the two are within twofold. A capture is inverted if it releases more than the final charge's relaxation energy. Light's energies are vertical ones, between the level and that band's edge. They're given where they lie in the gap and both charges keep the carrier on the defect, and don't show that it glows. A width is at half height, for a Gaussian. It takes one vibration along the line for all those in the cell, and so is narrower than they would give wherever soft and stiff ones both take part. A cross-section is for direct capture by many phonons alone, into one final structure, and is the coefficient over √(3kT/m), with the density-of-states mass. It leaves out capture through excited or hydrogen-like states, other vibrations, Auger capture and light, so a real one can be far larger. The carrier is taken to be in its band, though many oxides trap holes by themselves. A host's atom between the sites, with an empty site beside it, has sometimes just swung aside by about 1 Å, with its bonds whole. A small v is a vacancy.", "band_gap_eV": {"HSE06": 6.54, "DD-r²SCAN": 8.62, "HISS": 7.81, "r²SCAN": 5.69}, "level_above_valence_band_eV": {"HSE06": 1.39, "DD-r²SCAN": 2.2, "HISS": 1.63, "r²SCAN": 1.18}, "distance_between_the_minima_u½Å": {"HSE06": 1.31, "DD-r²SCAN": 1.34, "HISS": 1.35, "r²SCAN": 1.22}, "longest_move_of_an_atom_Å": {"HSE06": 0.17, "DD-r²SCAN": 0.15, "HISS": 0.17, "r²SCAN": 0.13}, "part_of_each_relaxation_energy_from_ions_beyond_the_cell_eV": 0.42, "states": [{"charge": 1, "net_spin_μB": 2, "structure_in_HSE06": "One Cu lies on a 6-fold site of Mg, with 6 O at 2.03 Å.", "relaxation_energy_eV": {"HSE06": 1.12, "DD-r²SCAN": 1.27, "HISS": 1.22, "r²SCAN": 1.01}, "phonon_energy_meV": {"HSE06": 60, "DD-r²SCAN": 65, "HISS": 62, "r²SCAN": 60}, "Huang_Rhys_factor": {"HSE06": 16.0, "DD-r²SCAN": 18.0, "HISS": 18.0, "r²SCAN": 15.0}}, {"charge": 0, "net_spin_μB": 1, "structure_in_HSE06": "One Cu lies on a 6-fold site of Mg, with 6 O at 2.04 to 2.20 Å.", "relaxation_energy_eV": {"HSE06": 1.24, "DD-r²SCAN": 1.41, "HISS": 1.36, "r²SCAN": 1.15}, "phonon_energy_meV": {"HSE06": 64, "DD-r²SCAN": 68, "HISS": 66, "r²SCAN": 64}, "Huang_Rhys_factor": {"HSE06": 18.0, "DD-r²SCAN": 19.0, "HISS": 19.0, "r²SCAN": 16.0}}], "electron_capture": {"reaction": "Cu_Mg(+1) + e⁻ → Cu_Mg(0)", "centre": "attractive", "energy_released_eV": {"HSE06": 5.15, "DD-r²SCAN": 6.43, "HISS": 6.18, "r²SCAN": 4.52}, "barrier_rests_on_an_extended_curve_in": "HSE06, DD-r²SCAN, HISS and r²SCAN", "barrier_on_the_curves_eV": {"HSE06": "over 2.5", "DD-r²SCAN": "over 2.5", "HISS": "over 2.5"}, "Marcus's_barrier_eV": {"HSE06": "over 2.5", "DD-r²SCAN": "over 2.5", "HISS": "over 2.5", "r²SCAN": "over 2.5"}, "emitted_light_eV": {"HSE06": 3.91, "DD-r²SCAN": 5.01, "HISS": 4.82, "r²SCAN": 3.37}, "its_width_at_0_K_eV": {"HSE06": 0.72, "DD-r²SCAN": 0.78, "HISS": 0.75, "r²SCAN": 0.7}, "absorbed_light_that_frees_the_carrier_eV": {"HSE06": 6.27, "DD-r²SCAN": 7.7, "HISS": 7.41, "r²SCAN": 5.52}, "doubts_on_the_cross_section": "In HSE06 the capture releases over three times its relaxation energy, where one vibration gives far too little, and other routes usually take over. An attractive centre often captures much faster through its hydrogen-like states.", "direct_multiphonon_cross_section_at_300_K_cm²": {"HSE06": "under 1e-24", "DD-r²SCAN": "under 1e-24", "HISS": "under 1e-24", "r²SCAN": "under 1e-24"}, "in_HSE06": {"coupling_eV_per_u½Å": 0.053, "coupling_taken_at": "Cu_Mg(0)", "Sommerfeld_factor_at_300_K": 9.9}}, "hole_capture": {"reaction": "Cu_Mg(0) + h⁺ → Cu_Mg(+1)", "centre": "neutral", "energy_released_eV": {"HSE06": 1.39, "DD-r²SCAN": 2.2, "HISS": 1.63, "r²SCAN": 1.18}, "barrier_rests_on_an_extended_curve_in": "r²SCAN", "barrier_on_the_curves_eV": {"HSE06": 0.02, "HISS": 0.04, "r²SCAN": 0.01}, "Marcus's_barrier_eV": {"HSE06": 0.01, "DD-r²SCAN": 0.14, "HISS": 0.02, "r²SCAN": 0.0}, "emitted_light_eV": {"HSE06": 0.27, "DD-r²SCAN": 0.93, "HISS": 0.4, "r²SCAN": 0.17}, "its_width_at_0_K_eV": {"DD-r²SCAN": 0.69}, "absorbed_light_that_frees_the_carrier_eV": {"HSE06": 2.63, "DD-r²SCAN": 3.61, "HISS": 2.99, "r²SCAN": 2.32}, "doubts_on_the_cross_section": "The coupling along the line is very weak, as it is where symmetry forbids it, so other vibrations, or a band just past the edge, may carry the capture. The coupling is that of one of several orbitals of nearly the same energy, so the carrier's own may differ.", "direct_multiphonon_cross_section_at_300_K_cm²": {"HSE06": 1.8e-19, "DD-r²SCAN": 6.6e-21, "HISS": 1.2e-19, "r²SCAN": 2e-19}, "its_range_among_the_hybrids_in_decades": 1.4, "in_HSE06": {"coupling_eV_per_u½Å": 0.0002, "coupling_taken_at": "Cu_Mg(+1)", "Sommerfeld_factor_at_300_K": 1.0, "coefficient_at_300_K_cm³_per_s": 1.4e-12, "cross_section_cm²": {"150 K": 2.4e-19, "450 K": 1.4e-19}, "its_activation_energy_near_300_K_eV": -0.01}}, "agreement_between_methods": {"the_level_lies": {"in the gap's lower half": "HSE06, DD-r²SCAN, HISS and r²SCAN"}, "the_lower_barrier_on_the_curves_is": {"the hole's": "HSE06, DD-r²SCAN, HISS and r²SCAN"}, "the_electron's_capture_is": {"inverted": "HSE06, DD-r²SCAN, HISS and r²SCAN"}, "the_hole's_capture_is": {"inverted": "HSE06, DD-r²SCAN, HISS and r²SCAN"}, "range_of_λ_among_the_hybrids_as_percent_of_its_mean": 13}, "atoms_in_HSE06": {"orbital_that_takes_the_carrier": "By Löwdin's projections at x = 0.5 and one k-point, which can make like atoms differ, it has 48% on Cu1 (mostly d), 14% on O6 (mostly p), 14% on O5 (mostly p), 8% on O1 (mostly p) and 8% on O3 (mostly p), and 0% on the half of the atoms that is furthest from the defect.", "bonds_and_near_distances_that_change_most_Å_from_+1_to_0": ["Mg4–O6 2.211 → 2.037", "O5–Mg3 2.211 → 2.037", "O5–Cu1 2.029 → 2.198", "O6–Cu1 2.029 → 2.198", "O1–Mg1 2.211 → 2.093", "Mg2–O3 2.211 → 2.093"], "columns": "atom | place at x = 0, in Å from the defect's middle | move to x = 1, in Å | moments at x = 0 and 1, in μB | Bader charges likewise", "nearest_atoms": ["Cu1 | 0.00 0.00 0.00 | 0.00 0.00 0.00 | 1.04 0.76 | 1.44 1.21", "O1 | 2.03 0.00 0.00 | 0.09 0.00 0.00 | 0.14 0.04 | -1.56 -1.65", "O2 | 0.00 0.00 -2.03 | 0.00 0.00 -0.01 | 0.14 0.07 | -1.56 -1.63", "O3 | -2.03 0.00 0.00 | -0.09 0.00 0.00 | 0.14 0.04 | -1.56 -1.65", "O4 | 0.00 0.00 2.03 | 0.00 0.00 0.01 | 0.14 0.07 | -1.56 -1.63", "O5 | 0.00 -2.03 0.00 | 0.00 -0.17 0.00 | 0.14 0.01 | -1.56 -1.68", "O6 | 0.00 2.03 0.00 | 0.00 0.17 0.00 | 0.14 0.01 | -1.56 -1.68", "Mg1 | 4.24 0.00 0.00 | -0.03 0.00 0.00 | 0.01 0.00 | 1.74 1.74", "Mg2 | -4.24 0.00 0.00 | 0.03 0.00 0.00 | 0.01 0.00 | 1.74 1.74", "Mg3 | 0.00 -4.24 0.00 | 0.00 0.01 0.00 | 0.01 0.00 | 1.74 1.74", "Mg4 | 0.00 4.24 0.00 | 0.00 -0.01 0.00 | 0.01 0.00 | 1.74 1.74"]}, "curves_in_HSE06": {"columns": "x | Q in u½Å | the cell's energy in eV above its own minimum, of Cu_Mg(+1) | of Cu_Mg(0). Brackets mark a point that the curve leaves out, as one charge's electrons are changing their state there or before it, and a dash one that wasn't obtained.", "points": ["-1.70 | -2.22 | 2.633 | –", "-1.29 | -1.69 | 1.425 | –", "-0.87 | -1.14 | 0.619 | –", "-0.44 | -0.58 | 0.150 | (1.509)", "0.00 | 0.00 | 0.000 | 0.824", "0.25 | 0.33 | 0.046 | 0.464", "0.50 | 0.65 | 0.179 | 0.206", "0.75 | 0.98 | 0.398 | 0.052", "1.00 | 1.31 | 0.699 | 0.000", "1.41 | 1.84 | 1.368 | 0.143", "1.84 | 2.40 | (2.104) | 0.610", "2.26 | 2.95 | – | 1.417", "2.68 | 3.50 | – | 2.627"]}, "host_crystal": {"primitive_cell_Å": ["2.1019 -2.1019 0.0000", "-2.1019 0.0000 -2.1019", "2.1019 2.1019 0.0000"], "supercell_matrix": [[1, 4, 5], [-1, -2, 3], [3, -2, -1]], "nearest_image_Å": 12.6, "means_over_directions_in_r²SCAN": {"optical_permittivity": 3.01, "static_permittivity": 9.8, "mean_longitudinal_optical_phonon_meV": 89}, "masses_of_one_band_and_valley_in_HSE06": {"electron": {"density_of_states": 0.36, "harmonic_mean": 0.36}, "hole": {"density_of_states": 2.3, "harmonic_mean": 0.86}}}, "run_times": ["HSE06 relaxation and search for lower electronic states in our DFT code, 3 runs (160 atoms): 20 to 49 s each on one H100.", "HSE06 in our DFT code: both charges' relaxations, the points of both curves, and the searches for lower electronic states (160 atoms): 195 s on one H100.", "HSE06 relaxation of the perfect supercell, and band edges in the primitive cell, in our DFT code (160 atoms): 14 s on one H200.", "HSE06 electron–phonon couplings with the band edges in our DFT code (160 atoms): 145 s on one H100.", "DD-r²SCAN in our DFT code: both charges' relaxations, the points of both curves, and the searches for lower electronic states (160 atoms): 296 s on one H100.", "DD-r²SCAN relaxation of the perfect supercell, and band edges in the primitive cell, in our DFT code (160 atoms): 20 s on one H200.", "HISS in our DFT code: both charges' relaxations, the points of both curves, and the searches for lower electronic states (160 atoms): 275 s on one H100.", "HISS relaxation of the perfect supercell, and band edges in the primitive cell, in our DFT code (160 atoms): 35 s on one H200.", "r²SCAN in our DFT code: both charges' relaxations, the points of both curves, and the searches for lower electronic states (160 atoms): 996 s on 32 vCPUs (AMD EPYC 9755).", "r²SCAN relaxation of the perfect supercell, and band edges in the primitive cell, in our DFT code (160 atoms): 13 s on 32 vCPUs (AMD EPYC)."]}